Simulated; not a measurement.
{"formula": "Cs2LiAl3F12", "space_group": "R-3m", "property": "refractive index and optical absorption", "method": {"name": "r²SCAN by independent particles, moved to HSE06's gap, without excitons, local fields, phonons or spin–orbit coupling", "program": "dft", "known_error": "In our tests on 54 crystals with direct gaps over 1.2 eV, it missed the refractive index measured below the gap by 3% on average, while Abbe numbers were about a quarter too high, and absorption near the edge was often only half the measured."}, "notes": ["The onsets rest on HSE06's gap, which is too narrow in such halides, and leave out excitons, which lower a real edge and so take back part of that error. In our tests on five, that gap lay from 1.5 eV under the measured edge of absorption to 0.3 above it.", "The remaining notes are on the crystal's structure and ground state.", "The gap of a halide in r²SCAN is typically 25 to 35% too narrow, by our tests."], "values": {"refractive_index_at_long_wavelengths": 1.44, "electronic_permittivity": 2.06, "refractive_index_at_589_nm": 1.44, "birefringence_at_long_wavelengths": 0.002, "birefringence_at_589_nm": 0.002, "abbe_number": 110, "onset_of_direct_absorption_at_1_per_μm_eV": 9.74, "onset_above_band_gap_eV": 0.12, "onset_of_direct_absorption_at_10_per_μm_eV": 10.82, "direct_absorption_at_589_nm_per_μm": 0, "efficiency_of_an_ideal_solar_cell_0.5_μm_thick_by_direct_absorption_percent": 0.0}, "structure": {"cell": {"a": 6.974, "c": 17.488}, "sites": [["Cs", "6c", 0, 0, 0.373], ["Li", "3a", 0, 0, 0], ["Al", "9d", 0.5, 0, 0.5], ["F", "18h", 0.1255, 0.8745, 0.1821], ["F", "18h", 0.1385, 0.8615, 0.9317]], "relaxed_in": "r²SCAN", "starting_structure": "a measured one from the Crystallography Open Database"}, "ground_state": {"method": "r²SCAN", "program": "dft", "energy_above_hull_meV_per_atom": 0, "magnetic_order": "none"}, "notes_on_the_results": {"notes": ["Every transition is moved up by 1.28 eV, which makes the least direct gap 9.72 eV, as in HSE06. The band gap in HSE06 is 9.62 eV, and without phonons nothing is absorbed between the two.", "The transition across r²SCAN's least direct gap, at Γ, is allowed: its Kane energy 2|p|²/m is 3.71 eV, as a mean over polarisations (5.6 across c and 0.00 along c). That is summed over the 2 transitions within about 0.03 eV of the lowest.", "Some polarisation reaches 1 per μm at 9.73 eV, and at 10.19 eV all of them do, a spread of 0.47 eV. By axis, it is first reached at 9.73 eV across c and 10.19 eV along c.", "Up to 17 eV, the mean ε₂, smoothed, has peaks of 1.5 at 14.0 eV and 4.7 at 15.6 eV."]}, "run_times": {"this_property": ["HSE06 single point with band energies (18 atoms, 3×3×3 k-mesh, bands at 4 k-points): 18 s on 16 vCPUs (AMD EPYC).", "r²SCAN single point with independent-particle optics, 2 runs (18 atoms, 4×4×4 k-mesh): 11 s (1 k-point for the optics, 44 empty bands) and 6.3 min (65 empty bands) on 4 vCPUs (AMD EPYC).", "Together these used 31 vCPU-minutes."]}}